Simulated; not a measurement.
{"material": "amorphous SiO₂/largely crystalline HfO₂ with an oxide layer of 75% Sc and 25% Sm", "family": "dipole layers between amorphous silica and largely crystalline hafnia", "design": {"dopant": "Sm", "codopant": "Sc", "share": 75}, "added_cations_1e14_per_cm2": {"Sc": 5.44, "Sm": 1.81}, "method": "Learned potentials made this structure. NEP89 quenched the two films, and PET-MAD relaxed them, and then, with every mass set to 25 u, melted the middle of the stack at 5000 K, held it at 3200 K for 4.5 ps, cooled it to 1400 K in 9 ps and then to 100 K, and relaxed it. r²SCAN in our DFT code at 500 eV (PAW, Γ point, dipole correction) then relaxed it for up to 12 steps, towards 0.12 eV/Å. Atoms tagged 0 stayed where the potentials put them, and those tagged 2 moved as one body. The undoped stacks' and crystalline oxides' values were calculated beforehand in our DFT code, with the same PAW files. A threshold shift is the vacuum step of a blank, which is the same stack with a layer of HfO₂, less this stack's. The learned potential is poor for open 4f shells, so it melted Y in place of Sm, and only the DFT relaxation tells the two apart. There Sm is trivalent, with its 4f electrons held in the core, so their levels are left out of the gap.", "check_against_measurements": "This method missed its check: for six elements, differences between mean shifts were 0.32 V off, where 0.25 was allowed and predicting no change gives 0.44. That supports a large change's direction, and not its size. The other quantities are unchecked. Measured with Sc alone, in other stacks: −0.05 V for a whole film of its oxide, with fixed charge taken out (Adachi et al., ECS Transactions 11(4), 157, 2007). No measured shift was compared for Sm.", "limits": "There is no silicon channel, gate metal or fixed charge, and the layer was put at the interface by hand. The potentials have no explicit long-range electrostatics. PET-MAD's energies favour large dipoles more than r²SCAN's do, so it probably exaggerates differences between layers. The slab's free faces can set its gap. The melt's height is fixed by an assumed volume for each oxide, which the added thickness mostly repeats.", "note": "This is one small glass. Its step scatters from glass to glass by 0.6 to 1.2 V, depending on the layer, so only the mean of many is a prediction. A state's shares are as our DFT code divides it among the atoms, and another division would give other shares.", "caution": "Some of these results are doubtful; see the notes after them.", "zero_of_the_shifts": "The blank only adds HfO₂ to HfO₂, which should shift nothing, yet its vacuum step lies 0.26 ± 0.05 V from that of the stack with no layer, for an unknown cause. So the zero of these shifts is unsure by about that much, and those from the blank were mostly more negative than the measured ones. This layer's mean shift is negative from the blank and positive from the stack with no layer, so the calculation doesn't show which way it moves a threshold.", "threshold_shift_of_all_cells_V": {"mean": -0.193, "standard_error": 0.064, "cells": 128, "mean_from_the_stack_with_no_layer": 0.072}, "r2SCAN": {"vacuum_step_hafnia_less_silica_eV": -1.231, "slab_gap_eV": 3.914, "highest_filled_state_shares": {"Si": 0.01, "O": 0.91, "Hf": 0.0, "Sc": 0.06, "Sm": 0.01}, "lowest_empty_state_shares": {"Si": 0.0, "O": 0.39, "Hf": 0.61, "Sc": 0.0, "Sm": 0.0}, "threshold_shift_V": -0.686, "largest_force_left_eV_per_angstrom": 0.114, "dopants": {"Sc": {"effective_coordination_number": 4.71, "oxygen_bond_angstrom": 2.066, "share_of_its_oxygens_on_Si": 0.44, "share_of_its_oxygens_on_Hf": 0.56}, "Sm": {"effective_coordination_number": 4.96, "oxygen_bond_angstrom": 2.301, "share_of_its_oxygens_on_Si": 0.22, "share_of_its_oxygens_on_Hf": 0.56}}, "Si_O_Si_bridges": 41, "oxygens_on_one_Si": 14, "O_O_bonds": 0}, "structure_from_the_learned_potentials": {"cell_angstrom": [10.5, 10.5, 29.0], "elements": "Si Si O O Si O Si O O O O O Si O O O Si O O O O Si O O Si O O O O O Si O O O O O O Si O O Si O O O Si O O O O O O Si O Si O O O Si O Si Si O Si Si Si Si Si O Si O Si O O O O Hf O Hf O O Hf O O Hf Hf Hf O Hf Hf O Hf O O O O O O O O Hf Hf O O O Hf Hf O Hf O O O O O Hf O O Hf Hf O O O Hf O O O O O Hf O O O Hf Hf O O O O Hf Hf Hf O O O O O O O O O Sc Sc Sc Sc Sm O O O Sc O O O Sm O Sc", "tags": "11101100101010010100111100111001100011101110011100100000011110100000011022212222111112112111122221212221221222112112221111211121112221221121212111111111111111111111", "positions_angstrom": [[9.828, 8.37, 11.616], [0.036, 4.944, 11.238], [9.481, 7.803, 10.116], [8.092, 8.083, 7.898], [0.15, 2.587, 9.19], [8.628, 7.879, 12.586], [3.524, 4.917, 7.924], [3.116, 3.634, 6.979], [1.675, 10.15, 10.08], [4.098, 6.416, 5.432], [5.9, 7.827, 16.372], [0.769, 2.7, 6.003], [9.309, 2.204, 16.025], [2.774, 8.664, 6.402], [2.64, 6.227, 7.565], [6.976, 1.012, 10.121], [5.498, 5.743, 6.064], [0.344, 3.698, 10.295], [1.29, 6.825, 5.476], [4.812, 10.078, 5.996], [2.991, 8.068, 10.308], [4.819, 3.588, 10.22], [2.91, 2.637, 13.995], [4.362, 10.416, 10.886], [6.309, 0.128, 6.19], [5.06, 5.32, 7.571], [6.059, 7.329, 13.379], [4.082, 3.178, 11.618], [3.676, 4.548, 9.498], [6.863, 2.955, 7.633], [2.055, 2.389, 6.959], [5.118, 2.332, 9.226], [2.896, 6.335, 12.299], [10.346, 6.828, 7.817], [1.585, 2.335, 8.517], [8.13, 5.674, 8.911], [1.628, 1.177, 12.074], [6.043, 0.199, 11.222], [5.938, 1.065, 12.605], [6.619, 6.899, 6.008], [0.642, 0.452, 11.046], [10.19, 1.294, 10.011], [6.87, 6.746, 10.962], [3.594, 10.123, 8.431], [2.75, 7.057, 6.171], [8.897, 5.089, 11.289], [6.328, 4.274, 10.433], [6.668, 9.257, 11.531], [6.418, 1.572, 5.431], [9.166, 7.465, 5.576], [10.015, 9.962, 11.676], [3.431, 10.082, 6.825], [10.021, 4.987, 6.066], [7.791, 7.989, 6.291], [2.642, 0.963, 6.461], [6.151, 4.342, 5.457], [6.517, 0.387, 7.775], [2.005, 7.096, 11.198], [0.991, 6.067, 10.44], [3.193, 9.664, 9.928], [7.379, 8.643, 16.243], [9.66, 3.036, 7.986], [7.52, 5.385, 10.422], [9.029, 7.041, 8.737], [10.364, 6.546, 6.206], [6.956, 3.012, 6.0], [6.589, 1.735, 8.661], [8.534, 3.008, 5.604], [9.867, 3.431, 6.411], [0.67, 4.747, 12.702], [7.002, 7.794, 12.204], [7.341, 9.453, 5.738], [5.938, 7.469, 23.563], [8.33, 9.218, 21.556], [3.131, 0.468, 23.51], [5.296, 3.972, 18.013], [5.609, 2.219, 21.752], [9.747, 0.465, 22.041], [5.938, 0.469, 23.563], [3.081, 9.22, 21.554], [3.896, 9.492, 15.937], [9.31, 2.066, 17.733], [9.192, 3.953, 19.812], [2.704, 2.244, 19.424], [5.512, 7.323, 18.416], [7.082, 9.218, 23.14], [9.601, 7.455, 19.878], [8.301, 2.018, 19.487], [4.496, 7.469, 22.036], [8.58, 7.601, 16.347], [8.53, 9.271, 19.339], [7.284, 9.554, 14.898], [1.522, 2.444, 17.649], [5.609, 5.718, 21.751], [3.08, 2.22, 21.554], [0.689, 0.466, 23.566], [3.08, 5.722, 21.554], [4.531, 9.204, 18.078], [8.379, 3.97, 23.515], [2.725, 5.694, 19.345], [1.834, 5.716, 23.141], [5.938, 3.97, 23.565], [0.359, 9.217, 21.753], [4.257, 0.503, 19.911], [7.083, 5.718, 23.142], [1.834, 2.216, 23.141], [9.482, 5.72, 17.817], [7.083, 2.218, 23.142], [0.688, 3.967, 23.569], [3.129, 3.969, 23.509], [7.126, 7.667, 19.529], [4.186, 7.453, 19.95], [8.33, 2.22, 21.557], [0.27, 7.299, 17.515], [1.537, 5.401, 17.665], [3.13, 7.469, 23.512], [9.746, 7.466, 22.041], [4.497, 3.97, 22.037], [7.857, 1.916, 15.319], [4.193, 4.026, 19.817], [1.592, 3.963, 19.751], [8.315, 5.901, 19.477], [0.358, 5.717, 21.754], [4.094, 2.203, 17.943], [4.838, 4.024, 16.115], [3.422, 7.791, 15.083], [0.358, 2.217, 21.756], [5.615, 0.63, 18.366], [5.411, 0.5, 16.351], [9.577, 0.485, 19.931], [0.69, 7.466, 23.566], [1.835, 9.215, 23.14], [9.746, 3.966, 22.042], [0.846, 7.868, 12.163], [8.379, 7.469, 23.516], [8.379, 0.467, 23.514], [10.105, 9.201, 17.957], [2.896, 9.303, 19.369], [4.498, 0.47, 22.038], [6.388, 0.744, 14.626], [5.608, 9.22, 21.75], [6.644, 2.495, 18.415], [8.33, 5.721, 21.556], [6.655, 5.44, 18.462], [1.74, 0.431, 19.393], [7.09, 0.345, 19.704], [1.808, 7.615, 18.947], [10.412, 1.076, 15.718], [9.858, 3.752, 15.946], [8.955, 5.646, 15.611], [3.524, 1.278, 12.732], [2.636, 4.245, 12.788], [0.618, 0.467, 17.484], [2.775, 3.41, 15.959], [7.338, 9.581, 17.603], [4.178, 0.068, 14.26], [7.205, 5.324, 15.201], [1.928, 6.858, 14.211], [2.903, 5.174, 14.583], [2.266, 9.857, 16.975], [4.186, 5.854, 17.911], [5.238, 6.109, 14.944], [0.482, 6.918, 15.581], [0.198, 3.946, 18.147]]}, "structure_after_r2SCAN": {"cell_angstrom": [10.5, 10.5, 29.0], "elements": "Si Si O O Si O Si O O O O O Si O O O Si O O O O Si O O Si O O O O O Si O O O O O O Si O O Si O O O Si O O O O O O Si O Si O O O Si O Si Si O Si Si Si Si Si O Si O Si O O O O Hf O Hf O O Hf O O Hf Hf Hf O Hf Hf O Hf O O O O O O O O Hf Hf O O O Hf Hf O Hf O O O O O Hf O O Hf Hf O O O Hf O O O O O Hf O O O Hf Hf O O O O Hf Hf Hf O O O O O O O O O Sc Sc Sc Sc Sm O O O Sc O O O Sm O Sc", "tags": "11101100101010010100111100111001100011101110011100100000011110100000011022212222111112112111122221212221221222112112221111211121112221221121212111111111111111111111", "positions_angstrom": [[9.814, 8.392, 11.592], [-0.007, 4.95, 11.211], [9.485, 7.819, 10.099], [8.092, 8.083, 7.898], [0.145, 2.578, 9.185], [8.614, 7.893, 12.558], [3.524, 4.917, 7.924], [3.116, 3.634, 6.979], [1.681, 10.125, 10.117], [4.098, 6.416, 5.432], [5.746, 8.092, 16.22], [0.769, 2.7, 6.003], [9.224, 2.453, 15.871], [2.774, 8.664, 6.402], [2.64, 6.227, 7.565], [7.021, 1.077, 10.105], [5.498, 5.743, 6.064], [0.314, 3.657, 10.332], [1.29, 6.825, 5.476], [4.812, 10.078, 5.996], [2.981, 8.045, 10.229], [4.816, 3.599, 10.19], [2.919, 2.709, 13.861], [4.381, 10.4, 10.843], [6.309, 0.128, 6.19], [5.06, 5.32, 7.571], [5.965, 7.568, 13.265], [4.074, 3.213, 11.579], [3.661, 4.558, 9.492], [6.863, 2.955, 7.633], [2.055, 2.389, 6.959], [5.106, 2.328, 9.215], [2.892, 6.359, 12.224], [10.346, 6.828, 7.817], [1.585, 2.335, 8.517], [8.13, 5.674, 8.911], [1.562, 1.289, 12.007], [6.054, 0.24, 11.161], [5.906, 1.145, 12.5], [6.619, 6.899, 6.008], [0.622, 0.466, 11.02], [10.175, 1.25, 9.94], [6.861, 6.778, 10.93], [3.594, 10.123, 8.431], [2.75, 7.057, 6.171], [8.861, 5.091, 11.277], [6.307, 4.296, 10.416], [6.762, 9.33, 11.392], [6.418, 1.572, 5.431], [9.166, 7.465, 5.576], [10.012, 9.978, 11.684], [3.431, 10.082, 6.825], [10.021, 4.987, 6.066], [7.791, 7.989, 6.291], [2.642, 0.963, 6.461], [6.151, 4.342, 5.457], [6.517, 0.387, 7.775], [1.99, 7.084, 11.117], [0.966, 6.042, 10.384], [3.195, 9.648, 9.914], [7.244, 8.876, 16.109], [9.66, 3.036, 7.986], [7.496, 5.405, 10.408], [9.029, 7.041, 8.737], [10.364, 6.546, 6.206], [6.956, 3.012, 6.0], [6.589, 1.735, 8.661], [8.534, 3.008, 5.604], [9.867, 3.431, 6.411], [0.62, 4.839, 12.682], [6.994, 7.882, 12.125], [7.341, 9.453, 5.738], [5.779, 7.738, 23.402], [8.172, 9.486, 21.395], [2.972, 0.737, 23.35], [5.162, 4.209, 17.878], [5.45, 2.487, 21.591], [9.588, 0.733, 21.88], [5.779, 0.738, 23.402], [2.922, 9.488, 21.393], [3.796, 9.643, 15.797], [9.138, 2.296, 17.562], [9.05, 4.208, 19.66], [2.543, 2.487, 19.298], [5.368, 7.551, 18.26], [6.923, 9.486, 22.98], [9.454, 7.712, 19.706], [8.154, 2.273, 19.326], [4.337, 7.737, 21.875], [8.418, 7.811, 16.256], [8.385, 9.534, 19.17], [7.204, 9.781, 14.761], [1.318, 2.65, 17.605], [5.45, 5.986, 21.59], [2.921, 2.488, 21.393], [0.53, 0.734, 23.406], [2.921, 5.99, 21.393], [4.408, 9.442, 17.936], [8.22, 4.238, 23.354], [2.588, 5.956, 19.187], [1.675, 5.984, 22.98], [5.779, 4.238, 23.404], [0.2, 9.486, 21.592], [4.112, 0.76, 19.757], [6.924, 5.986, 22.98], [1.675, 2.485, 22.98], [9.323, 5.95, 17.671], [6.924, 2.486, 22.981], [0.529, 4.235, 23.408], [2.97, 4.237, 23.348], [6.984, 7.922, 19.352], [4.047, 7.695, 19.786], [8.171, 2.488, 21.396], [0.111, 7.536, 17.382], [1.365, 5.684, 17.558], [2.971, 7.737, 23.351], [9.587, 7.735, 21.88], [4.338, 4.238, 21.876], [7.789, 2.144, 15.154], [4.048, 4.294, 19.67], [1.454, 4.236, 19.62], [8.167, 6.158, 19.317], [0.199, 5.985, 21.594], [3.921, 2.456, 17.809], [4.775, 4.172, 15.98], [3.223, 7.957, 14.968], [0.199, 2.485, 21.595], [5.469, 0.874, 18.216], [5.264, 0.756, 16.199], [9.428, 0.747, 19.769], [0.531, 7.735, 23.405], [1.676, 9.484, 22.979], [9.587, 4.234, 21.881], [0.837, 7.865, 12.095], [8.22, 7.737, 23.355], [8.22, 0.736, 23.353], [9.963, 9.455, 17.797], [2.762, 9.556, 19.216], [4.339, 0.738, 21.877], [6.314, 0.969, 14.523], [5.45, 9.488, 21.59], [6.484, 2.738, 18.295], [8.171, 5.989, 21.395], [6.505, 5.685, 18.319], [1.597, 0.658, 19.267], [6.946, 0.595, 19.544], [1.668, 7.885, 18.798], [10.366, 1.362, 15.564], [9.77, 4.0, 15.819], [8.837, 5.869, 15.476], [3.491, 1.34, 12.599], [2.586, 4.312, 12.7], [0.493, 0.687, 17.345], [2.65, 3.458, 15.86], [7.2, 9.846, 17.442], [4.112, 0.148, 14.108], [7.125, 5.481, 15.004], [1.773, 6.945, 14.109], [2.756, 5.271, 14.496], [2.174, 10.128, 16.817], [4.041, 6.091, 17.718], [5.074, 6.249, 14.799], [0.314, 7.116, 15.447], [0.049, 4.209, 18.031]]}, "notes_on_the_results": {"known_limit": "Where our DFT code holds a lanthanide's 4f shell in the core, it uses pslibrary's PAW files with an added f projector. That projector was set by agreement with VASP, so a repeat in VASP isn't wholly independent. "}, "run_times": ["melt and quench of 2 cells with the learned potential PET-MAD, 64 runs (164 atoms): 2,531 to 5,647 s each on 4 vCPUs (AMD EPYC, Intel Xeon).", "r²SCAN relaxation in our DFT code, 128 runs (164 atoms): 131 to 772 s each on 16 vCPUs (AMD EPYC, Intel Xeon).", "HSE06 single point in our DFT code, 4 runs (164 atoms): 539 to 1,003 s each on 16 vCPUs (AMD EPYC, Intel Xeon)."]}